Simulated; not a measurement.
{"formula": "ScNbC2", "space_group": "P6_3/mmc", "property": "optical response and colour of a metal", "method": {"name": "r²SCAN", "program": "dft", "known_error": "In our tests on 21 metals, its reflectance near 633 nm missed the measured one by 4 percentage points in the median, but by 19 to 28 in copper, TiN and AuAl₂, and in an earlier test by 38 in VN."}, "notes": ["The spectrum is that of independent particles, without local fields or spin–orbit coupling. The free electrons' damping isn't calculated, but taken as 0.1 eV. The transitions between bands are smeared by 0.1 eV, and their lifetimes, which would smooth peaks and dips, are left out.", "A reflectance is a flat surface's at normal incidence, and the colour is that of its mirror reflection in daylight. They and ε are means over polarisations. The film is free-standing and has that mean ε, and the sunlight is AM1.5G. The sphere is far smaller than the wavelength, and a value for a range is a mean over photon energy. The dip is the lowest clear local minimum from 390 to 750 nm, and its place is only rough.", "The lowest plasmon is taken as the first energy at which ε₁ rises through zero with an ε₂ under 2, or under 5 if that zero is sharp. The strongest peak of energy loss can lie far higher."], "values": {"unscreened_plasma_energy_of_free_electrons_eV": 3.43, "least_unscreened_plasma_energy_over_polarisations_eV": 3.1, "polarisation_of_plasmon_and_onset": "along c", "lowest_plasmon_eV": 2.87, "interband_onset_eV": null, "width_of_clear_window_above_plasmon_eV": 0.0, "reflectance_percent": {"450 nm": 38, "550 nm": 45, "633 nm": 49, "650 nm": 51}, "permittivity_at_633_nm": {"ε1": -1.7, "ε2": 15}, "dip_in_reflectance": {"wavelength_nm": 570, "reflectance_percent": 44}, "interband_ε2": {"0.5 eV": 29, "0.75 eV": 29, "1 eV": 29, "1.25 eV": 30, "1.5 eV": 25, "2 eV": 14, "3 eV": 6.8, "5 eV": 12}, "plasmonic_quality_−ε1/ε2_at_633_nm": 0.12, "colour_CIELAB": {"L*": 74, "a*": -4, "b*": 7, "C*": 7}, "sunlight_absorbed_by_an_opaque_piece_percent": 49, "daylight_through_a_10_nm_film_percent": 36, "width_of_hyperbolic_range_eV": 0.0, "absorption_of_a_small_sphere_in_water_um2_per_um3": {"400 to 700 nm": 20, "700 to 1350 nm": 5.1}, "mean_interband_ε2_from_800_to_2500_nm": 29}, "structure": {"cell": {"a": 3.228, "c": 10.437}, "sites": [["Sc", "2a", 0, 0, 0], ["Nb", "2c", "1/3", "2/3", 0.25], ["C", "4f", "1/3", "2/3", 0.6316]], "relaxed_in": "r²SCAN", "starting_structure": "a calculated one from the Alexandria database"}, "ground_state": {"method": "r²SCAN", "program": "dft", "energy_above_hull_meV_per_atom": 118, "magnetic_order": "none"}, "notes_on_the_results": {"notes": ["The free electrons' plasma energy is 3.43 eV (3.1 across c and 4.0 along c). The plasmon is given for light polarised along c, where the crystal conducts best. That polarisation's ε₁ first rises through zero at 0.62 eV, but with an ε₂ of 60 that is too damped to count as a plasmon. The lowest zero that is sharp, or has little loss, is the plasmon at 2.87 eV. By axis, the lowest plasmons are: none under 8 eV (a zero at 0.59 eV is too damped) across c and 2.87 eV (a zero at 0.62 eV is too damped) along c.", "Up to 8 eV, the mean ε₂ of the transitions between bands has local peaks of 31 at 1.1 eV, 12 at 4.1 eV and 12 at 5.5 eV. For light polarised along c, the ε₂ of the transitions between bands is already over 1 at 0.3 eV, the lowest energy that is looked at, so no onset is given. It is over 1 at the plasmon, so no clear window, in which it would stay under 1, opens there.", "At 633 nm, by axis, ε is 0.32 + 11i across c and −5.8 + 23i along c. Depending on the polarisation, it reflects 43% across c and 61% along c, a contrast of 18 points.", "Between 0.5 and 5 eV, a small sphere of it in water absorbs with its most prominent peak at 2.72 eV, where its cross-section for each volume is 36 μm² per μm³ and ε is −2.8 + 4.8i for the polarisation that absorbs most. The sphere's plasmon needs ε₁ near −3.5 and a small ε₂.", "From 0.72 eV to 1.69 eV, ε₁ is negative for one polarisation and positive for another, and that is the widest of several such stretches. But to count as hyperbolic it has to be larger in size than ε₂ in both, and no such range is 0.05 eV wide. Within that stretch it comes nearest at 1.38 eV, where ε is 6.6 + 26i across c and −8.0 + 32i along c.", "The remaining notes are on the crystal's structure and ground state.", "The crystal lies 118 meV per atom above another structure of this formula, one from OQMD in space group R-3m."]}, "run_times": {"this_property": ["r²SCAN single point with independent-particle optics (8 atoms, 980 k-points, 84 bands, k·p interpolation between the k-points): 44 s on 4 vCPUs (AMD EPYC)."]}}